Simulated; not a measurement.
{"formula": "LaNi2In", "space_group": "Pmma", "property": "orbital make-up of the electronic states", "method": {"name": "r²SCAN, with Löwdin's projections of the states", "program": "our DFT code", "known_error": "In our tests on 61 crystals, our DFT code and VASP agreed within 0.05 eV on a centre and 1 point on a share nine times in ten, but another choice of orbitals often changes a share by 10 to 60% of itself, and typically moves a centre by 0.1 eV, or by 0.3 for an early metal's d and 0.7 for a metal's p."}, "notes": ["Our DFT code projects the states on free atoms' orbitals, made orthogonal by Löwdin's method, and our own script averages over energy, so counts and shares are approximate.", "A shell's centre is the mean energy of the middle 80% of its filled states, over all its element's atoms, and its marks are the means around their 10% and 90% points. Its count includes its share of the bonds, so a formally empty shell has one too.", "Energies are from the Fermi level, and states are counted down to −12 eV, or −17 for La 5d, In 5s and In 5p. A shell may have gaps between its marks, so its centre is a mean and needn't be a level. Weight in a distant band can pull a mark far out, and the centre too.", "Densities of states are of both spins, and are converged to about 5%, except beside narrow peaks and in dips. Those at the Fermi level are averaged over about 0.1 eV, so beside a steep edge they take in its tail.", "The rest of the states lies in shells that aren't named, such as most elements' outer s, or in no orbital, as between the atoms. Most metals' empty p shells aren't projected on, so their neighbours' counts and shares take in part of that weight.", "The d shell of La is wide enough to take in part of the neighbours' states, so its weight in the filled states and at the Fermi level can be too high.", "The f shell of La is empty in the free atom, so its count is mixed in from other states, and its weight in the filled states and at the Fermi level depends much on the projection.", "These states are calculated without spin–orbit coupling, which would split In 5p."], "structure": {"cell": {"a": 5.264, "b": 4.108, "c": 7.153}, "sites": [["La", "2e", 0.25, 0, 0.2719], ["Ni", "2b", 0, 0.5, 0], ["Ni", "2e", 0.25, 0, 0.8942], ["In", "2f", 0.25, 0.5, 0.6645]], "relaxed_in": "r²SCAN", "starting_structure": "a calculated one from the Materials Project"}, "values": {"filled_shells": {"La 5d": {"electrons_per_atom": 2.4, "centre_eV": -2.51, "lower_mark_eV": -5.5, "upper_mark_eV": -0.5}, "La 4f": {"electrons_per_atom": 0.2, "centre_eV": -1.68, "lower_mark_eV": -3.4, "upper_mark_eV": -0.3}, "Ni 3d": {"electrons_per_atom": 8.9, "centre_eV": -1.81, "lower_mark_eV": -3.0, "upper_mark_eV": -0.8}, "In 5s": {"electrons_per_atom": 1.2, "centre_eV": -5.9, "lower_mark_eV": -7.3, "upper_mark_eV": -2.5}, "In 5p": {"electrons_per_atom": 2.1, "centre_eV": -2.4, "lower_mark_eV": -5.4, "upper_mark_eV": -0.5}}, "states_at_the_fermi_level_per_eV_per_atom": 0.51, "mean_states_per_eV_per_atom_in_ranges_from_the_fermi_level": {"−1.5 to 0 eV": 1.44, "−0.3 to 0 eV": 0.61, "0 to 0.3 eV": 0.57, "0 to 1.5 eV": 0.65}, "shares_at_the_fermi_level_percent": {"Ni 3d": 36, "La 5d": 29, "In 5p": 16, "La 4f": 3, "In 5s": 2, "the rest": 14}, "states_at_the_fermi_level_per_eV_per_atom_of_its_element": {"La 5d": 0.59, "La 4f": 0.061, "Ni 3d": 0.38, "In 5s": 0.037, "In 5p": 0.33}}, "ground_state": {"method": "r²SCAN", "program": "our DFT code", "energy_above_hull_meV_per_atom": 4, "magnetic_order": "none"}, "notes_on_the_results": {"notes": ["Within 1.5 eV of the Fermi level the density of states, per eV and atom and averaged over about 0.1 eV, is highest (2.84) at −1.05 eV. It stays above half of that from −1.48 to −0.83 eV. Within 1.5 eV of the Fermi level it is lowest (0.51) at the Fermi level."]}, "run_times": {"this_property": ["Our DFT code, r²SCAN single point with density of states (8 atoms, 315 k-points, 1,872-point k-mesh for the density of states): 21 s on 16 vCPUs (AMD EPYC)."]}}